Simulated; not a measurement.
{"material": "amorphous SiO₂/largely crystalline HfO₂ with an oxide layer of Tm", "family": "dipole layers between amorphous silica and largely crystalline hafnia", "design": {"dopant": "Tm", "codopant": null, "share": 50}, "added_cations_1e14_per_cm2": {"Tm": 7.26}, "method": "Learned potentials made this structure. NEP89 quenched the two films, and PET-MAD relaxed them, and then, with every mass set to 25 u, melted the middle of the stack at 5000 K, held it at 3200 K for 4.5 ps, cooled it to 1400 K in 9 ps and then to 100 K, and relaxed it. r²SCAN in our DFT code at 500 eV (PAW, Γ point, dipole correction) then relaxed it for up to 12 steps, towards 0.12 eV/Å. Atoms tagged 0 stayed where the potentials put them, and those tagged 2 moved as one body. The undoped stacks' and crystalline oxides' values were calculated beforehand in our DFT code, with the same PAW files. A threshold shift is the vacuum step of a blank, which is the same stack with a layer of HfO₂, less this stack's. The learned potential is poor for open 4f shells, so it melted Lu in place of Tm, and only the DFT relaxation tells the two apart. There Tm is trivalent, with its 4f electrons held in the core, so their levels are left out of the gap.", "check_against_measurements": "This method missed its check: for six elements, differences between mean shifts were 0.32 V off, where 0.25 was allowed and predicting no change gives 0.44. That supports a large change's direction, and not its size. The other quantities are unchecked. No measured shift was compared for Tm.", "limits": "There is no silicon channel, gate metal or fixed charge, and the layer was put at the interface by hand. The potentials have no explicit long-range electrostatics. PET-MAD's energies favour large dipoles more than r²SCAN's do, so it probably exaggerates differences between layers. The slab's free faces can set its gap. The melt's height is fixed by an assumed volume for each oxide, which the added thickness mostly repeats.", "note": "This is one small glass. Its step scatters from glass to glass by 0.6 to 1.2 V, depending on the layer, so only the mean of many is a prediction. A state's shares are as our DFT code divides it among the atoms, and another division would give other shares.", "caution": "Some of these results are doubtful; see the notes after them.", "zero_of_the_shifts": "The blank only adds HfO₂ to HfO₂, which should shift nothing, yet its vacuum step lies 0.26 ± 0.05 V from that of the stack with no layer, for an unknown cause. So the zero of these shifts is unsure by about that much, and those from the blank were mostly more negative than the measured ones.", "threshold_shift_of_all_cells_V": {"mean": -0.266, "standard_error": 0.083, "cells": 126, "mean_from_the_stack_with_no_layer": -0.01}, "r2SCAN": {"vacuum_step_hafnia_less_silica_eV": -2.827, "slab_gap_eV": 3.528, "highest_filled_state_shares": {"Si": 0.03, "O": 0.95, "Hf": 0.0, "Tm": 0.02}, "lowest_empty_state_shares": {"Si": 0.01, "O": 0.42, "Hf": 0.57, "Tm": 0.0}, "threshold_shift_V": 1.409, "largest_force_left_eV_per_angstrom": 0.537, "dopants": {"Tm": {"effective_coordination_number": 4.93, "oxygen_bond_angstrom": 2.201, "share_of_its_oxygens_on_Si": 0.59, "share_of_its_oxygens_on_Hf": 0.52}}, "Si_O_Si_bridges": 37, "oxygens_on_one_Si": 22, "O_O_bonds": 0}, "structure_from_the_learned_potentials": {"cell_angstrom": [10.5, 10.5, 29.0], "elements": "Si O O Si Si Si Si O O Si Si O Si O O O O O O Si O O Si O O O O Si O Si O Si O O O O O O Si O O O Si O Si O Si Si O Si O Si Si O O Si O O O O O O O Si O Si O O O O O O O O O Hf Hf Hf O O O Hf O Hf O Hf O Hf Hf Hf O O O Hf O O Hf Hf O O Hf Hf O O O Hf O O Hf O O Hf O O O O O Hf Hf O O Hf O O Hf O O Hf Hf O O O O O O O O O O O Hf O O O O O O O Tm O Tm O Tm Tm Tm O O O Tm Tm O O O Tm", "tags": "00011000001101010111011001100101111101110100111110001101111001001010101012121222221222212211211211212121112211121121212211221222211121121121112211111111111111111111", "positions_angstrom": [[0.76, 0.581, 5.843], [4.452, 4.374, 8.009], [8.65, 3.185, 6.732], [1.243, 6.911, 15.536], [9.18, 3.72, 10.398], [4.683, 7.5, 6.542], [5.706, 1.906, 5.936], [0.191, 9.733, 6.55], [2.17, 0.05, 5.19], [8.631, 1.666, 6.143], [6.406, 10.216, 10.649], [4.59, 7.021, 10.47], [9.533, 9.768, 7.692], [9.591, 2.102, 10.36], [4.379, 6.017, 5.93], [9.677, 4.632, 11.635], [1.183, 1.844, 6.768], [8.809, 7.805, 12.34], [6.02, 5.791, 12.824], [6.897, 2.618, 11.774], [5.341, 3.475, 5.671], [5.82, 10.127, 9.143], [5.075, 4.514, 13.341], [3.704, 10.429, 7.446], [3.813, 7.754, 7.898], [7.985, 6.558, 15.025], [7.533, 3.599, 10.653], [9.352, 4.511, 7.336], [2.787, 3.875, 6.032], [3.598, 8.556, 14.678], [4.206, 8.718, 5.552], [3.412, 6.404, 20.203], [10.222, 10.193, 9.119], [0.891, 6.469, 14.048], [2.941, 9.615, 13.634], [7.914, 9.606, 10.766], [7.197, 1.58, 5.393], [8.053, 1.733, 15.482], [3.218, 4.319, 9.128], [3.476, 4.485, 13.511], [8.646, 0.603, 7.385], [3.396, 3.542, 10.543], [1.56, 3.396, 6.98], [2.054, 3.38, 8.525], [3.367, 7.265, 9.384], [1.82, 0.023, 15.79], [8.874, 9.408, 12.094], [2.95, 1.964, 10.788], [2.473, 8.357, 10.146], [7.62, 7.162, 7.691], [9.89, 1.242, 5.15], [4.726, 0.668, 8.476], [8.543, 1.216, 13.987], [3.065, 1.595, 12.329], [8.622, 8.436, 7.688], [10.498, 0.744, 10.325], [7.236, 6.85, 9.22], [3.958, 1.213, 9.754], [5.418, 4.53, 15.001], [9.582, 4.357, 8.932], [0.354, 4.46, 6.701], [10.23, 10.296, 11.701], [4.675, 0.869, 5.216], [4.265, 4.461, 6.385], [6.401, 1.232, 11.14], [3.661, 10.243, 5.82], [2.645, 5.81, 9.27], [8.454, 5.859, 7.107], [1.496, 1.321, 10.365], [5.608, 1.663, 7.552], [5.634, 3.232, 12.54], [6.298, 7.531, 6.804], [9.161, 9.912, 17.695], [6.56, 1.596, 23.848], [9.655, 4.511, 15.253], [5.122, 1.595, 22.322], [0.945, 4.985, 18.474], [10.378, 5.09, 22.318], [6.235, 10.344, 22.035], [9.005, 5.089, 23.786], [3.709, 6.85, 21.843], [10.372, 1.594, 22.319], [7.904, 1.543, 19.419], [5.12, 8.596, 22.328], [3.707, 10.348, 21.84], [7.708, 10.343, 23.42], [8.967, 3.334, 21.835], [2.931, 9.875, 19.699], [7.71, 6.842, 23.42], [7.711, 3.339, 23.418], [5.162, 3.483, 18.348], [10.353, 4.81, 20.219], [3.749, 8.6, 23.8], [10.123, 2.644, 15.939], [4.854, 5.571, 20.102], [8.96, 6.844, 21.836], [9.537, 10.34, 19.59], [3.666, 3.136, 19.634], [1.308, 8.595, 23.847], [9.958, 6.436, 18.237], [2.458, 6.844, 23.425], [8.956, 3.312, 19.725], [6.244, 3.343, 22.027], [3.435, 10.042, 17.812], [0.025, 7.812, 16.134], [6.411, 0.178, 19.621], [0.994, 3.342, 22.027], [6.566, 5.091, 23.848], [2.463, 1.423, 17.164], [9.89, 3.774, 17.855], [2.372, 3.486, 17.974], [2.46, 3.342, 23.421], [4.084, 2.171, 16.157], [7.711, 9.083, 19.757], [0.987, 6.844, 22.034], [6.046, 0.265, 17.709], [0.985, 10.345, 22.034], [8.647, 7.132, 19.652], [2.456, 10.346, 23.424], [9.001, 8.594, 23.79], [7.315, 4.31, 17.052], [0.418, 9.614, 16.97], [3.751, 1.595, 23.796], [3.716, 3.341, 21.839], [6.135, 5.317, 18.364], [6.236, 6.845, 22.036], [1.314, 5.092, 23.847], [10.372, 8.595, 22.32], [5.127, 5.092, 22.323], [5.028, 6.496, 17.13], [4.947, 9.14, 19.938], [2.707, 1.415, 19.342], [8.957, 10.345, 21.833], [2.465, 5.112, 19.944], [10.262, 1.686, 20.245], [6.561, 8.594, 23.85], [10.158, 1.416, 14.21], [2.889, 7.692, 19.458], [1.308, 1.598, 23.849], [5.092, 1.631, 20.28], [8.74, 5.704, 16.637], [0.358, 1.36, 17.288], [3.754, 5.093, 23.792], [9.001, 1.589, 23.793], [1.04, 9.798, 18.855], [4.979, 8.849, 15.502], [10.091, 8.461, 20.287], [5.628, 9.176, 11.621], [5.068, 8.698, 17.593], [8.292, 10.196, 13.442], [3.197, 4.166, 15.568], [7.72, 5.046, 19.756], [5.867, 6.695, 14.95], [6.598, 7.137, 11.116], [6.148, 2.27, 16.706], [1.604, 2.689, 15.382], [1.604, 5.63, 16.539], [7.434, 6.935, 17.976], [9.524, 5.901, 13.34], [1.804, 0.987, 13.853], [2.553, 7.879, 15.731], [4.134, 7.398, 13.66], [8.011, 2.284, 12.911], [3.637, 8.531, 11.849]]}, "structure_after_r2SCAN": {"cell_angstrom": [10.5, 10.5, 29.0], "elements": "Si O O Si Si Si Si O O Si Si O Si O O O O O O Si O O Si O O O O Si O Si O Si O O O O O O Si O O O Si O Si O Si Si O Si O Si Si O O Si O O O O O O O Si O Si O O O O O O O O O Hf Hf Hf O O O Hf O Hf O Hf O Hf Hf Hf O O O Hf O O Hf Hf O O Hf Hf O O O Hf O O Hf O O Hf O O O O O Hf Hf O O Hf O O Hf O O Hf Hf O O O O O O O O O O O Hf O O O O O O O Tm O Tm O Tm Tm Tm O O O Tm Tm O O O Tm", "tags": "00011000001101010111011001100101111101110100111110001101111001001010101012121222221222212211211211212121112211121121212211221222211121121121112211111111111111111111", "positions_angstrom": [[0.76, 0.581, 5.843], [4.452, 4.374, 8.009], [8.65, 3.185, 6.732], [1.582, 7.027, 14.964], [9.198, 3.702, 10.358], [4.683, 7.5, 6.542], [5.706, 1.906, 5.936], [0.191, 9.733, 6.55], [2.17, 0.05, 5.19], [8.631, 1.666, 6.143], [6.414, 10.3, 10.634], [4.558, 7.077, 10.448], [9.533, 9.768, 7.692], [9.57, 2.087, 10.304], [4.379, 6.017, 5.93], [9.776, 4.594, 11.574], [1.183, 1.844, 6.768], [8.882, 7.95, 12.206], [6.172, 5.874, 12.773], [6.899, 2.668, 11.675], [5.341, 3.475, 5.671], [5.815, 10.124, 9.14], [5.234, 4.628, 13.28], [3.704, 10.429, 7.446], [3.813, 7.754, 7.898], [8.218, 6.777, 14.718], [7.55, 3.655, 10.581], [9.352, 4.511, 7.336], [2.787, 3.875, 6.032], [3.858, 8.823, 14.55], [4.206, 8.718, 5.552], [3.975, 6.998, 19.837], [10.288, 10.218, 9.092], [1.372, 6.711, 13.434], [3.132, 9.845, 13.546], [7.969, 9.857, 10.775], [7.197, 1.58, 5.393], [8.276, 2.066, 15.337], [3.213, 4.345, 9.095], [3.651, 4.728, 13.422], [8.646, 0.603, 7.385], [3.466, 3.605, 10.507], [1.56, 3.396, 6.98], [2.054, 3.38, 8.525], [3.327, 7.272, 9.354], [1.808, 0.193, 15.783], [8.95, 9.556, 12.06], [3.006, 2.048, 10.777], [2.413, 8.365, 10.081], [7.62, 7.162, 7.691], [9.89, 1.242, 5.15], [4.726, 0.668, 8.476], [8.712, 1.403, 13.881], [3.167, 1.797, 12.338], [8.622, 8.436, 7.688], [10.553, 0.786, 10.283], [7.246, 6.846, 9.211], [3.928, 1.208, 9.738], [5.63, 4.597, 14.946], [9.582, 4.357, 8.932], [0.354, 4.46, 6.701], [10.343, 10.361, 11.678], [4.675, 0.869, 5.216], [4.265, 4.461, 6.385], [6.269, 1.329, 11.068], [3.661, 10.243, 5.82], [2.611, 5.822, 9.241], [8.454, 5.859, 7.107], [1.522, 1.426, 10.444], [5.608, 1.663, 7.552], [5.698, 3.313, 12.509], [6.298, 7.531, 6.804], [9.81, 9.937, 17.3], [7.113, 2.264, 23.467], [10.03, 4.86, 14.908], [5.674, 2.263, 21.942], [1.484, 5.579, 18.152], [10.93, 5.758, 21.937], [6.787, 11.012, 21.655], [9.557, 5.757, 23.406], [4.261, 7.518, 21.462], [10.925, 2.263, 21.939], [8.464, 2.152, 18.963], [5.672, 9.264, 21.947], [4.259, 11.016, 21.459], [8.26, 11.012, 23.04], [9.519, 4.003, 21.454], [3.497, 10.388, 19.429], [8.263, 7.511, 23.04], [8.263, 4.008, 23.038], [5.51, 4.122, 17.981], [10.886, 5.479, 19.85], [4.301, 9.268, 23.419], [10.257, 3.012, 15.747], [5.44, 6.249, 19.775], [9.513, 7.513, 21.455], [10.137, 11.1, 18.979], [4.085, 3.654, 19.28], [1.861, 9.263, 23.467], [10.778, 7.295, 17.916], [3.01, 7.513, 23.044], [9.478, 3.951, 19.339], [6.796, 4.011, 21.646], [3.961, 10.46, 17.559], [0.186, 7.732, 15.471], [6.984, 0.8, 19.312], [1.546, 4.011, 21.646], [7.118, 5.759, 23.467], [2.48, 1.661, 17.089], [10.345, 4.542, 17.504], [2.654, 3.916, 17.76], [3.012, 4.011, 23.041], [4.23, 2.359, 16.173], [8.256, 9.71, 19.353], [1.539, 7.513, 21.654], [6.543, 0.794, 17.432], [1.537, 11.014, 21.653], [9.267, 7.87, 19.283], [3.008, 11.014, 23.043], [9.553, 9.263, 23.41], [7.826, 4.732, 16.816], [0.994, 9.219, 16.853], [4.303, 2.263, 23.416], [4.268, 4.009, 21.458], [6.722, 5.817, 18.092], [6.788, 7.514, 21.656], [1.866, 5.76, 23.467], [10.924, 9.264, 21.939], [5.679, 5.76, 21.943], [5.598, 7.019, 16.954], [5.504, 9.675, 19.688], [3.163, 1.895, 19.145], [9.509, 11.014, 21.453], [3.06, 5.682, 19.579], [10.804, 2.385, 19.901], [7.113, 9.262, 23.47], [10.298, 1.75, 14.011], [3.352, 8.238, 19.08], [1.86, 2.266, 23.468], [5.632, 2.258, 19.897], [9.278, 6.256, 16.278], [0.327, 1.942, 17.336], [4.306, 5.762, 23.412], [9.553, 2.258, 23.412], [1.632, 10.468, 18.447], [5.232, 9.171, 15.307], [10.673, 9.209, 19.903], [5.67, 9.226, 11.597], [5.69, 9.248, 17.345], [8.475, 10.335, 13.464], [3.376, 4.246, 15.44], [8.262, 5.651, 19.481], [6.119, 6.896, 14.808], [6.587, 7.213, 11.066], [6.368, 2.826, 16.372], [1.757, 2.804, 15.304], [1.989, 5.871, 16.07], [8.097, 7.418, 17.618], [9.827, 6.11, 13.024], [1.862, 1.113, 13.769], [2.66, 8.185, 15.512], [4.337, 7.592, 13.614], [8.047, 2.313, 12.752], [3.598, 8.603, 11.751]]}, "notes_on_the_results": {"known_limit": "Where our DFT code holds a lanthanide's 4f shell in the core, it uses pslibrary's PAW files with an added f projector. That projector was set by agreement with VASP, so a repeat in VASP isn't wholly independent. "}, "run_times": ["melt and quench of 2 cells with the learned potential PET-MAD, 64 runs (164 atoms): 2,026 to 4,630 s each on 4 vCPUs (AMD EPYC, Intel Xeon).", "r²SCAN relaxation in our DFT code, 127 runs (164 atoms): 117 to 1,345 s each on 16 vCPUs (AMD EPYC, Intel Xeon).", "HSE06 single point in our DFT code, 4 runs (164 atoms): 503 to 930 s each on 16 vCPUs (AMD EPYC, Intel Xeon)."]}